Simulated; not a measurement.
{"formula": "Zr2Pt2InSb", "space_group": "I-42d", "property": "elastic stiffness", "method": {"name": "r²SCAN, from the stresses under strains of about 1% with the atoms relaxed, at 0 K", "program": "dft", "known_error": "In our tests of r²SCAN on semiconductors and insulators without moments, the bulk modulus was typically 6% from the measured one (167 crystals), and the shear modulus 4%, mostly too high (57)."}, "notes": ["The constants are the independent ones, in Voigt's notation, with x along a and y in the plane of a and b.", "The first three moduli are a polycrystal's, as Hill's means of Reuss's and Voigt's bounds, and they give the sound speeds and the Debye temperature. The hydrostatic bulk modulus is a single crystal's, in the limit of zero pressure. The minimum conductivity is Cahill's estimate of what vibrations alone would carry in the same solid fully disordered, at high temperature, and isn't the crystal's.", "An elastically stable crystal can still have unstable vibrations.", "The values leave out spin–orbit coupling.", "The remaining notes are on the crystal's structure and ground state.", "In an intermetallic compound, boride, carbide or silicide of a transition metal, the gap in r²SCAN can be too wide as well as too narrow.", "With spin–orbit coupling a gap in r²SCAN is usually too narrow, so it needn't be nearer the real one than the gap without."], "values": {"bulk_modulus_GPa": 142, "shear_modulus_GPa": 65.5, "young_modulus_GPa": 170, "poisson_ratio": 0.3, "elastically_stable": true, "elastic_constants_GPa": {"C11": 219, "C12": 104, "C13": 104, "C33": 216, "C44": 71.8, "C66": 72.1}, "density_g_per_cm3": 10.3, "hydrostatic_bulk_modulus_GPa": 142, "bulk_modulus_bounds_GPa": [142, 142], "shear_modulus_bounds_GPa": [65.0, 65.9], "universal_anisotropy_index": 0.07, "bulk_over_shear_modulus": 2.17, "young_moduli_along_x_y_z_GPa": [151, 151, 149], "linear_compressibilities_along_x_y_z_per_TPa": [2.32, 2.32, 2.39], "longitudinal_sound_speed_km_per_s": 4.71, "transverse_sound_speed_km_per_s": 2.52, "mean_sound_speed_km_per_s": 2.81, "debye_temperature_K": 300, "minimum_lattice_thermal_conductivity_W_per_m_K": 0.7}, "structure": {"cell": {"a": 6.374, "c": 12.792}, "sites": [["Zr", "8c", 0, 0, 0.2454], ["Pt", "8d", 0.2548, 0.25, 0.125], ["In", "4a", 0, 0, 0], ["Sb", "4b", 0, 0, 0.5]], "relaxed_in": "r²SCAN", "starting_structure": "a calculated one from the Open Quantum Materials Database"}, "ground_state": {"method": "r²SCAN", "program": "dft", "energy_above_hull_meV_per_atom": 0, "magnetic_order": "none"}, "run_times": {"this_property": ["r²SCAN relaxation in a fixed cell for the elastic constants, 4 runs (12 atoms, 75 k-points, 4 steps): 15 to 19 s each on 16 vCPUs (AMD EPYC), summing to 68 s."]}}